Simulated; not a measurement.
{"formula": "Mn5Te8", "space_group": "P-3m1", "property": "plasma frequency and Fermi velocity", "method": {"name": "r²SCAN+rVV10", "program": "The DFT code and BoltzTraP2 26.3.1", "known_error": "In our tests on 28 metals, its plasma frequencies missed the measured ones by 13% in the median and were mostly too high, most of all in the magnets Fe and FeSn, at 1.7 and 2.6 times the measured."}, "notes": ["BoltzTraP2 interpolated the bands from 3944 irreducible k-points. The sums over the Fermi surface are at 300 K, without spin–orbit coupling. The plasma frequency is Drude's, unscreened. All electrons are taken to have one mean free path λ, which isn't calculated. Correlations that make electrons heavier are left out.", "These are the figures of the magnetic order that is given, and can change much with that order.", "The remaining notes are on the crystal's structure and ground state.", "r²SCAN+rVV10 can give a metal moments that are too large, or that the real one lacks, and can choose the wrong order.", "r²SCAN's large moments on Mn made several metals' volumes over 5% too large in our tests."], "caution": "The crystal's structure or ground state is in some doubt; see the notes after the results.", "structure": {"cell": {"a": 8.007, "c": 6.098}, "sites": [["Mn", "1a", 0, 0, 0], ["Mn", "1b", 0, 0, 0.5], ["Mn", "3e", 0.5, 0, 0], ["Te", "2d", "1/3", "2/3", 0.2393], ["Te", "6i", 0.1685, 0.8315, 0.7451]], "relaxed_in": "r²SCAN+rVV10", "starting_structure": "a calculated one, made by putting other elements into a structure from the Materials Project or the Crystallography Open Database and relaxing it with the learned potential PET-OMat"}, "values": {"plasma_frequency_eV": 2.74, "rms_fermi_velocity_1e5_m_per_s": 4.46, "resistivity_times_mean_free_path_1e-16_ohm_m2": 31.8, "lowest_plasma_frequency_eV": 2.58, "highest_plasma_frequency_eV": 3.04, "resistivity_times_mean_free_path_along_best_axis_1e-16_ohm_m2": 25.8, "resistivity_times_mean_free_path_along_worst_axis_1e-16_ohm_m2": 36.0, "spin_polarisation_of_current_percent": 95}, "ground_state": {"method": "r²SCAN+rVV10", "program": "dft", "energy_above_hull_meV_per_atom": 16, "magnetic_order": "ferromagnetic"}, "notes_on_the_results": {"notes": ["The plasma frequency is 2.58 eV in the ab plane and 3.04 along c, with a root mean square of 2.74.", "The resistivity times λ is 36.0 × 10⁻¹⁶ Ω m² in the ab plane and 25.8 along c, with a harmonic mean of 31.8.", "The mean plasma frequency is 2.71 eV for the majority spin and 0.43 eV for the minority spin, which add in squares. In these sums the two spins have 0.36 and 0.02 states per eV and atom, with root-mean-square velocities of 4.51 and 3.17 × 10⁵ m/s. With one relaxation time, the current's spin polarisation is 95%, in favour of the majority spin.", "The remaining notes are on the crystal's structure and ground state.", "Another structure of this formula, one built by analogy with a form of V₅Te₈, in space group C2/m, lies 6 meV per atom below the crystal.", "The Mn ions lie on a symmetry axis and, by a rough count from the net moment, may have their d level partly filled, and no run started from a Jahn–Teller distortion that alternates from ion to ion. So r²SCAN+rVV10 could have missed a gap that needs such a distortion, or an order of the orbitals or charges."]}, "run_times": {"this_property": ["r²SCAN+rVV10 single point with band energies, 23 runs (13 atoms, 252 k-points, spin-polarised): from 28 s (bands at 202 k-points) to 3.2 min (bands at 438 k-points) on 16 vCPUs, summing to 35 min.", "BoltzTraP2, band interpolation and Boltzmann transport, 5 runs (13 atoms, 14 bands): from 3 s (31 irreducible k-points) to 14 s (1,400 irreducible k-points) on 4 vCPUs (Intel Xeon), summing to 31 s.", "BoltzTraP2, band interpolation and Boltzmann transport (13 atoms, 14 bands, 3,944 irreducible k-points): 91 s on 32 vCPUs (AMD EPYC).", "Together these used 10 vCPU-hours."]}}